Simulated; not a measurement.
{"fragment": "CH3N(CH3)CHC(CH2)O", "formula": "C5H9NO", "face": "Cu(111)", "about": "Part of a network of reactions for the thermal atomic layer deposition of Cu on itself. The slab was cut from the crystal at rev-vdW-DF2's lattice (a = 3.608 Å), and is 6.2 Å thick, with its lowest 50% of atoms held. In rev-vdW-DF2's tests of this slab with Cl, CO and an adatom, a finer k-mesh than the energies' moved an energy of adsorption by up to 0.02 eV (1.4%), a wider cell (where the site was the same) by 0.03 eV (2.2%), and more held layers by 0.04 eV (3.0%), where the percentages are of those energies' mean size.", "method": "Plane-wave PAW DFT. rev-vdW-DF2 made the structures and vibrations, from starts that learned potentials proposed, and r²SCAN+rVV10, optB88-vdW and RPBE are single points on those structures. optB88-vdW is close kin to rev-vdW-DF2, so their agreement shows little, and RPBE has no dispersion, so it binds large fragments too weakly. A star marks what is adsorbed. Each fragment is alone in its cell on a clean face, where a film that grows is crowded and rough. Energies are electronic, with no zero-point energy unless they say so. The slab is Cu64, with its lowest 32 atoms held, in a cell of 0.90 nm² by 22.5 Å, with a dipole correction. Its k-mesh is 2×2 shifted for structures and 4×4 shifted for energies, which are extrapolated from a Gaussian smearing of 0.2 eV. Each energy had a search for lower electronic states. rev-vdW-DF2's also tested for a magnet, and the other methods have spin only where it found one. Free molecules and solids were relaxed in rev-vdW-DF2 too, in cells and meshes of their own, and each method has one cutoff for them and the slab. Atoms count as bonded within 1.22 times the sum of their covalent radii plus 0.1 Å, and hollows of different stacking aren't told apart. Wavenumbers are with the slab held still, so by the reduced mass the stretch of a bond to one of its atoms is too low, by up to about half where that atom is much the lighter.", "search": "The learned potential PET-MAD relaxed 112 starts, which were made by docking it at random sites. It then tried 96 changes to the lowest. Another learned potential relaxed 144 more starts. DFT relaxed 5 of the proposed structures.", "known_errors": ["Against 9 binding energies of H, O and small molecules on Ru, Rh and Ir, derived from measurements, the mean absolute error was 0.33 eV (29% of the mean size) in rev-vdW-DF2, 0.49 (43%) in r²SCAN+rVV10, 0.33 (29%) in optB88-vdW and 0.29 (25%) in RPBE. In rev-vdW-DF2, all of them were too strong. RPBE's error is mostly that of NH₃ and two alkanes, which it binds too weakly or not at all. In rev-vdW-DF2, 7 differences between them of over 0.2 eV (0.61 on average) were 25% off, and 100% had the right sign. So rev-vdW-DF2 missed our pass mark (0.2 eV and 25%, with differences under 50% off and 85% right in sign). Trends between faces are barely tested. No measured case had a halogen, a precursor or a large ligand, or was on Mo or a compound.", "A random 75 early fragments were searched again, about three times as hard and from another seed. In rev-vdW-DF2 that found a state over 0.1 eV lower (3% of a mean formation energy) in 6 of them, by at most 0.8 eV. The larger ones among them had had about 50 to 65 starts on PET-MAD, where later ones have 112."], "first_starts_that_became_something_else_on_PET-MAD": {"cyclo[C(O)CH(N(CH3)2)CH2]*": 1}, "formation_energy_eV": {"reaction": "5 CH4(g) + H2O(g) + NH3(g) → CH3N(CH3)CHC(CH2)O* + 8 H2(g)", "rev-vdW-DF2": 5.57, "r²SCAN+rVV10": 5.96, "optB88-vdW": 5.41, "RPBE": 8.02, "range": "2.61 eV, 42% of their mean size (0.55 eV without RPBE)", "signs": "agree"}, "in_rev-vdW-DF2": {"bonded": "C to 1 Cu (×2); O to 1 Cu", "bonds_to_the_slab_Å": {"C1–Cu(s)": [2.08], "O5–Cu(s)": [2.03], "C6–Cu(s)": [2.29]}, "own_bonds_Å": {"C1–C4": 1.44, "C4–O5": 1.29, "C4–C6": 1.47, "C6–N8": 1.37, "N8–C9": 1.45, "N8–C13": 1.45}, "bader_charge_e": -0.36, "bader_charges_e": {"C1": -0.18, "C4": 0.73, "O5": -1.13, "C6": 0.33, "N8": -1.06, "C9": 0.32, "C13": 0.33}, "work_function_eV": {"clean": 5.02, "with_it": 3.94}, "d_band_centre_of_the_bonded_atoms_when_clean_eV": -2.44, "largest_move_of_a_slab_atom_Å": 0.13, "wavenumbers_cm-1": "49 53 86 104 119 190 197 217 233 282 309 356 362 376 473 596 632 699 793 831 869 926 982 1032 1062 1099 1107 1162 1216 1335 1343 1375 1384 1403 1407 1416 1420 1440 1470 2641 2740 2984 2993 3009 3042 3047 3082 3094", "poses_and_their_eV_above_it_on_the_structures_mesh": [["C to 1 Cu (×2); O to 1 Cu", 0.0], ["C to 1 Cu (×2); O to 1 Cu", 0.06], ["C to 1 Cu (×2); O to 1 Cu; N to 1 Cu", 0.16], ["C to 1 Cu (×3); O to 2 Cu; N to 1 Cu", 0.16]], "structure_Å": "C1 0.00 0.00 2.16; H2 0.01 1.02 2.55; H3 -0.89 -0.58 2.42; C4 1.23 -0.75 2.20; O5 1.23 -2.04 2.09; C6 2.47 0.02 2.38; H7 2.32 1.10 2.51; N8 3.54 -0.43 3.11; C9 3.93 -1.83 3.12; H10 4.62 -2.00 3.96; H11 3.06 -2.48 3.18; H12 4.48 -2.08 2.17; C13 4.64 0.49 3.30; H14 5.32 0.46 2.40; H15 5.22 0.21 4.18; H16 4.27 1.52 3.40; Cu(s) 0.12 0.06 0.09; Cu(s) 1.45 -2.31 0.08; Cu(s) 2.76 0.02 0.12"}, "run_times": ["a search for a fragment's poses with the learned potential PET-MAD (80 atoms): 581 s on 16 vCPUs (Intel Xeon).", "relaxations with a learned potential, and not DFT (80 atoms): 35 s on one shared H100.", "rev-vdW-DF2 relaxation of a slab, 6 runs (64 to 80 atoms): 33 to 184 s each on 16 vCPUs (AMD EPYC, Intel Xeon).", "rev-vdW-DF2 single point on a slab, with a search for lower electronic states, 3 runs (64 to 80 atoms): 61 to 339 s each on 16 vCPUs (AMD EPYC, Intel Xeon).", "r²SCAN+rVV10 single point on a slab, with a search for lower electronic states, 2 runs (64 to 80 atoms): 156 to 259 s each on 16 vCPUs (AMD EPYC, Intel Xeon).", "optB88-vdW single point on a slab, with a search for lower electronic states, 2 runs (64 to 80 atoms): 51 to 58 s each on 16 vCPUs (AMD EPYC).", "RPBE single point on a slab, with a search for lower electronic states, 2 runs (64 to 80 atoms): 42 to 50 s each on 16 vCPUs (AMD EPYC).", "rev-vdW-DF2 force constants of an adsorbate by finite differences in the DFT code, 3 runs (80 atoms): 399 to 1,413 s each on 16 vCPUs (AMD EPYC, Intel Xeon)."]}